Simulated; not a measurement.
{"formula": "BaSrCuS3", "space_group": "Cmcm", "property": "magnetic moments under pressure", "method": {"name": "r²SCAN+rVV10, from cells of slightly less and more volume with the shape and atoms relaxed, at 0 K", "program": "dft", "known_error": "In our tests of r²SCAN on three strongly magnetic metals, the net moment's fall with pressure was within 12% of the measured one in two of them, but three times too small in YFe₂, and in 29 crystals whose d ln m/d ln V was 1 or more, another meta-GGA found no magnetic order in half, and typically differed by a factor of two in the rest."}, "caution": "The crystal's structure or ground state is in some doubt; see the notes after the results.", "values": {"log_moment_slope_with_log_volume": 10.7, "hydrostatic_bulk_modulus_GPa": 34.2}, "structure": {"cell": {"a": 4.152, "b": 12.881, "c": 11.277}, "sites": [["Ba", "4c", 0, 0.2571, 0.25], ["Sr", "4a", 0, 0, 0], ["Cu", "4c", 0, 0.5376, 0.25], ["S", "4c", 0, 0.9495, 0.25], ["S", "8f", 0, 0.3551, 0.5846]], "relaxed_in": "r²SCAN+rVV10", "starting_structure": "a calculated one from the Alexandria database"}, "ground_state": {"method": "r²SCAN+rVV10", "program": "dft", "energy_above_hull_meV_per_atom": 108, "magnetic_order": "antiferromagnetic"}, "notes_on_the_results": {"notes": ["With 2% less and more volume (steps of 0.02 in ln V), and the shape and atoms relaxed, in the same magnetic order, the pressure changes by +0.73 and −0.64 GPa, which is a bulk modulus of 34.2 GPa. Each 1% of volume changes a by 0.16%, b by 0.56% and c by 0.28%.", "The integral of the spin density's size, which is 0.09 μB per atom, changes by −23.83% when squeezed and by +18.85% when stretched, so d ln m/d ln V is 10.67.", "The remaining notes are on the crystal's structure and ground state.", "DFT often gives a metal weak moments that the real one lacks, so this one's may not be real."]}, "run_times": {"this_property": ["r²SCAN+rVV10 relaxation in a fixed cell, 8 runs (12 atoms, 288 k-points, spin-polarised): from 35 s (1 step) to 80 s (4 steps) on 16 vCPUs (AMD EPYC), summing to 7.7 min."]}}